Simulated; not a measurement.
{"material": "amorphous Ta₀.₉Ga₀.₁O₂.₄ on 4H-SiC", "family": "amorphous insulators on GaN and silicon carbide", "design": {"channel": "4H-SiC", "host": "Ta", "guest": "Ga", "share": 0.1, "nitrogen": 0}, "what": "one cell of amorphous Ta₀.₉Ga₀.₁O₂.₄", "formula": "Ga3Ta27O72", "method": "Quenched from the melt with the learned potential PET-MAD, which also gave the vibrations, and relaxed with its cell in r²SCAN (our DFT code). The gap with vibrations is from one snapshot, so its difference from the gap at rest is noisy. A gap is at Γ. It passes over one filled level for every 20 anions, and up to as many empty ones that are spread over fewer than ten atoms. The optical permittivity is from r²SCAN in VASP.", "check_against_measurements": {"summary": "Barriers for holes were compared with 18 photoemission values from three groups, mostly of simple oxides on GaN. A change of insulator within one group's values was 0.63 eV off, against 1.03 eV for predicting no change, but among the metal oxides alone it was hardly better than predicting no change. Barriers for electrons failed the same check (1.6 eV off, no better than no change), and oxynitrides, the interface's own dipole and the other properties are unchecked.", "properties": {"barrier for holes": {"bar": "missed, with an error in a change of 0.63 eV, where 0.5 was allowed and predicting no change gives 1.03", "least_change_taken_as_resolved": "0.65 eV"}}, "failed": {"barrier for electrons": "an error in a change of 1.63 eV, against a bar of 0.50 and 1.60 for predicting no change"}}, "known_limit": "Against 12 measured cases on GaN and SiC, ten of this method's conduction edges were within about 0.8 eV, as often high as low. MgO's was about 3 eV too low, and that of an oxide of Al and Ti 1.5 eV too high. So a change in the barrier for electrons between insulators was no better than predicting none.", "caveats": ["By our own rule, a cell is partly crystallised if its cations' strongest Bragg peak is over half a perfect crystal's. Glassy ones have 0.15 to 0.4 of it, and some lie between.", "The hybrid's gaps of these glasses can miss those of real films by about 2 eV either way. Silica's is 9.9 eV against a measured 8.9 (Afanas'ev and Stesmans, 2000), and MgO's barriers on GaN are 2.3 eV for holes and 0.1 for electrons, against a measured 1.2 and 2.8 (Supardan and colleagues, 2019)."], "quench_ps": 14.4, "partly_crystallised": false, "density_g_cm3": 6.708, "optical_permittivity_zz": 3.943, "gap_ev": {"r2scan": 4.006, "hse06": 5.068, "dielectric_dependent_pbe0": 5.869, "dielectric_dependent_pbe0_with_vibrations": 5.577}, "cations": {"Ga": {"anions_around": 4.0, "median_bond_angstrom": 1.826}, "Ta": {"anions_around": 5.593, "median_bond_angstrom": 1.939}}, "largest_force_left_ev_angstrom": 0.035, "structure_from_learned_potential": {"lattice_angstrom": [[11.567, 0.0, 0.0], [0.0, 11.567, 0.0], [0.0, 0.0, 11.567]], "sites_fractional": [["Ga", 0.9604, 0.8666, 0.5475], ["O", 0.6936, 0.3435, 0.601], ["Ta", 0.4024, 0.9098, 0.0858], ["O", 0.0058, 0.2374, 0.6565], ["Ta", 0.1538, 0.2429, 0.7996], ["O", 0.5129, 0.7852, 0.038], ["O", 0.0653, 0.1054, 0.8238], ["Ta", 0.3056, 0.7822, 0.8146], ["O", 0.7056, 0.687, 0.0211], ["O", 0.2425, 0.8293, 0.4516], ["O", 0.825, 0.2135, 0.8157], ["Ta", 0.6667, 0.8079, 0.1241], ["O", 0.4524, 0.0764, 0.3351], ["O", 0.0469, 0.7382, 0.5373], ["O", 0.6238, 0.043, 0.7605], ["Ta", 0.0114, 0.6514, 0.9207], ["Ta", 0.0211, 0.9359, 0.8348], ["Ta", 0.8211, 0.4513, 0.5859], ["Ga", 0.7111, 0.7283, 0.6102], ["Ta", 0.7076, 0.0399, 0.8998], ["O", 0.4456, 0.4016, 0.4365], ["O", 0.0617, 0.9139, 0.2427], ["O", 0.1599, 0.4943, 0.5937], ["O", 0.4937, 0.3265, 0.8691], ["O", 0.7701, 0.3368, 0.0071], ["O", 0.851, 0.4242, 0.7455], ["O", 0.6175, 0.246, 0.3943], ["O", 0.9271, 0.518, 0.9594], ["O", 0.2662, 0.2393, 0.9095], ["Ta", 0.1047, 0.3242, 0.5312], ["O", 0.4462, 0.5743, 0.2736], ["O", 0.3309, 0.8893, 0.2214], ["Ta", 0.6033, 0.0848, 0.2772], ["Ta", 0.9002, 0.124, 0.7023], ["O", 0.4112, 0.1019, 0.8095], ["O", 0.2172, 0.2664, 0.6521], ["O", 0.2093, 0.0514, 0.3475], ["Ta", 0.3152, 0.4866, 0.3683], ["Ta", 0.8615, 0.2181, 0.1094], ["O", 0.7992, 0.1047, 0.5823], ["Ta", 0.7084, 0.3536, 0.3006], ["O", 0.3061, 0.4742, 0.8072], ["O", 0.3993, 0.8845, 0.739], ["Ta", 0.1984, 0.6884, 0.5095], ["O", 0.3052, 0.4304, 0.2153], ["O", 0.0225, 0.7195, 0.0814], ["O", 0.8553, 0.3356, 0.2343], ["O", 0.8014, 0.8475, 0.5537], ["O", 0.7056, 0.0073, 0.3655], ["Ta", 0.5405, 0.3263, 0.5491], ["O", 0.5859, 0.1304, 0.9678], ["O", 0.4457, 0.2897, 0.0924], ["O", 0.693, 0.1971, 0.1955], ["O", 0.6743, 0.8933, 0.9529], ["O", 0.9624, 0.9764, 0.434], ["Ta", 0.1634, 0.5336, 0.7499], ["O", 0.6086, 0.6747, 0.5031], ["O", 0.5769, 0.9511, 0.5696], ["O", 0.9645, 0.4122, 0.5178], ["Ta", 0.4696, 0.476, 0.8242], ["Ta", 0.4758, 0.0293, 0.6721], ["O", 0.6199, 0.5554, 0.8474], ["O", 0.4613, 0.8417, 0.3933], ["O", 0.1819, 0.5903, 0.3795], ["O", 0.8565, 0.9973, 0.8197], ["O", 0.0538, 0.2036, 0.4316], ["O", 0.7475, 0.4512, 0.4206], ["O", 0.219, 0.3618, 0.4226], ["Ta", 0.5993, 0.7096, 0.8897], ["O", 0.4509, 0.5144, 0.003], ["Ta", 0.4338, 0.1884, 0.9495], ["Ga", 0.7205, 0.982, 0.5223], ["O", 0.995, 0.9707, 0.6651], ["Ta", 0.8812, 0.3665, 0.8991], ["O", 0.0358, 0.963, 0.0004], ["Ta", 0.507, 0.6915, 0.3842], ["O", 0.0836, 0.39, 0.8203], ["O", 0.175, 0.6435, 0.8988], ["O", 0.2455, 0.6797, 0.6814], ["Ta", 0.0478, 0.0674, 0.3377], ["O", 0.4943, 0.4383, 0.6643], ["O", 0.1586, 0.8649, 0.7942], ["Ta", 0.3393, 0.9628, 0.3971], ["O", 0.9763, 0.2686, 0.9982], ["O", 0.8085, 0.6065, 0.6048], ["O", 0.9633, 0.1273, 0.2099], ["O", 0.3712, 0.6273, 0.4705], ["O", 0.437, 0.6748, 0.8393], ["O", 0.6114, 0.4351, 0.2018], ["O", 0.3076, 0.8426, 0.9691], ["Ta", 0.9802, 0.8688, 0.1187], ["O", 0.3549, 0.0133, 0.5481], ["O", 0.9419, 0.7927, 0.8747], ["Ta", 0.4553, 0.442, 0.1414], ["O", 0.8201, 0.8656, 0.1551], ["O", 0.6588, 0.7671, 0.754], ["O", 0.807, 0.088, 0.0312], ["O", 0.4891, 0.1881, 0.6048], ["O", 0.3766, 0.0635, 0.0504], ["O", 0.6211, 0.731, 0.2567], ["O", 0.5721, 0.9599, 0.164], ["O", 0.0135, 0.6021, 0.7622]]}, "structure_after_r2scan": {"lattice_angstrom": [[11.561, -0.286, -0.022], [-0.286, 11.558, -0.125], [-0.022, -0.125, 11.58]], "sites_fractional": [["Ga", 0.9587, 0.8577, 0.5434], ["O", 0.6906, 0.3405, 0.5972], ["Ta", 0.4041, 0.9155, 0.0896], ["O", 0.0054, 0.2395, 0.6658], ["Ta", 0.1568, 0.2467, 0.8006], ["O", 0.5081, 0.7891, 0.0432], ["O", 0.0685, 0.1037, 0.8194], ["Ta", 0.3047, 0.784, 0.8152], ["O", 0.6955, 0.6942, 0.0248], ["O", 0.2369, 0.8206, 0.4467], ["O", 0.8228, 0.199, 0.8193], ["Ta", 0.6627, 0.8165, 0.1288], ["O", 0.4521, 0.072, 0.3399], ["O", 0.0416, 0.7299, 0.5342], ["O", 0.6241, 0.0446, 0.7595], ["Ta", 0.0161, 0.6498, 0.9219], ["Ta", 0.0207, 0.9327, 0.8352], ["Ta", 0.8211, 0.4486, 0.589], ["Ga", 0.7088, 0.7218, 0.6146], ["Ta", 0.7103, 0.0464, 0.8974], ["O", 0.4411, 0.4012, 0.4337], ["O", 0.0594, 0.9188, 0.2335], ["O", 0.1594, 0.4952, 0.5922], ["O", 0.4971, 0.3316, 0.8686], ["O", 0.7737, 0.3322, 0.0059], ["O", 0.8503, 0.4153, 0.7468], ["O", 0.6133, 0.2498, 0.3873], ["O", 0.931, 0.5157, 0.9609], ["O", 0.2721, 0.2402, 0.9067], ["Ta", 0.1019, 0.3223, 0.5343], ["O", 0.4459, 0.5759, 0.2733], ["O", 0.326, 0.8917, 0.2212], ["Ta", 0.604, 0.0927, 0.2862], ["Ta", 0.905, 0.1149, 0.7039], ["O", 0.4148, 0.1047, 0.8063], ["O", 0.2171, 0.2702, 0.652], ["O", 0.2066, 0.0503, 0.356], ["Ta", 0.3116, 0.4819, 0.3659], ["Ta", 0.8695, 0.2207, 0.1147], ["O", 0.8068, 0.0968, 0.5811], ["Ta", 0.7116, 0.3594, 0.2944], ["O", 0.3079, 0.4749, 0.8014], ["O", 0.4003, 0.8862, 0.738], ["Ta", 0.1912, 0.679, 0.5068], ["O", 0.3058, 0.4244, 0.2118], ["O", 0.0336, 0.719, 0.081], ["O", 0.86, 0.3488, 0.2295], ["O", 0.7981, 0.8402, 0.5487], ["O", 0.7058, 0.0116, 0.3657], ["Ta", 0.5355, 0.3286, 0.546], ["O", 0.591, 0.1377, 0.9637], ["O", 0.4526, 0.2929, 0.0914], ["O", 0.7011, 0.1998, 0.1988], ["O", 0.6672, 0.8981, 0.9498], ["O", 0.9607, 0.9651, 0.4296], ["Ta", 0.1658, 0.5342, 0.7506], ["O", 0.6036, 0.6716, 0.5056], ["O", 0.5758, 0.9548, 0.5652], ["O", 0.9626, 0.4056, 0.5218], ["Ta", 0.472, 0.4785, 0.8243], ["Ta", 0.4765, 0.0297, 0.6686], ["O", 0.6179, 0.5668, 0.8444], ["O", 0.4555, 0.8406, 0.3954], ["O", 0.1754, 0.5783, 0.3765], ["O", 0.858, 0.9893, 0.8215], ["O", 0.047, 0.1951, 0.4414], ["O", 0.752, 0.4512, 0.4219], ["O", 0.2132, 0.3563, 0.421], ["Ta", 0.5963, 0.7226, 0.8909], ["O", 0.4517, 0.5158, 0.0028], ["Ta", 0.4396, 0.1895, 0.9477], ["Ga", 0.7222, 0.9737, 0.5187], ["O", 0.9932, 0.9628, 0.6641], ["Ta", 0.8838, 0.3604, 0.899], ["O", 0.0408, 0.9704, 0.998], ["Ta", 0.505, 0.694, 0.3861], ["O", 0.0871, 0.3921, 0.8246], ["O", 0.1816, 0.6438, 0.8973], ["O", 0.244, 0.6814, 0.6789], ["Ta", 0.0465, 0.0627, 0.3384], ["O", 0.4959, 0.4384, 0.6632], ["O", 0.1562, 0.8613, 0.7972], ["Ta", 0.3338, 0.9577, 0.3976], ["O", 0.9801, 0.2701, 0.999], ["O", 0.8045, 0.603, 0.6146], ["O", 0.9656, 0.1345, 0.2156], ["O", 0.3648, 0.6254, 0.4684], ["O", 0.4347, 0.6814, 0.8412], ["O", 0.6146, 0.4432, 0.2035], ["O", 0.3097, 0.8485, 0.9679], ["Ta", 0.9819, 0.8664, 0.1075], ["O", 0.3511, 0.0074, 0.5499], ["O", 0.9403, 0.7887, 0.8868], ["Ta", 0.4571, 0.4458, 0.1408], ["O", 0.823, 0.8675, 0.1472], ["O", 0.6579, 0.7744, 0.753], ["O", 0.8071, 0.0903, 0.0342], ["O", 0.4872, 0.1881, 0.6], ["O", 0.3817, 0.0677, 0.0511], ["O", 0.622, 0.7421, 0.2634], ["O", 0.5715, 0.9661, 0.1658], ["O", 0.0165, 0.601, 0.7622]]}, "run_times": ["r²SCAN and HSE06 on the channel's crystal in our DFT code (8 atoms): 8 s on 16 vCPUs (Intel Xeon).", "melt, quench and vibrations of the glass with PET-MAD, 6 runs (102 atoms): 1,835 to 2,426 s each on 4 vCPUs (AMD EPYC).", "r²SCAN relaxation of the glass in our DFT code, 6 runs (102 atoms): 229 to 603 s each on 16 vCPUs (AMD EPYC).", "levels of the glass in our DFT code, once with HSE06 and twice with dielectric-dependent PBE0, 6 runs (102 atoms): 253 to 460 s each on 16 vCPUs (AMD EPYC, Intel Xeon).", "melt and quench of the insulator on the channel with PET-MAD, 10 runs (275 atoms): 1,042 to 1,812 s each on 16 vCPUs (AMD EPYC).", "r²SCAN relaxation of the stack in our DFT code, 10 runs (371 atoms): 186 to 407 s each on 16 vCPUs (AMD EPYC, Intel Xeon)."]}